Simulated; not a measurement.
{"formula": "HgCd4O5", "space_group": "C2/m", "property": "phonon spectrum", "method": {"name": "harmonic phonons by finite displacements in r²SCAN", "program": "The DFT code for the forces and phonopy 4.13 for the interpolation, with our own scripts for the force constants and sums", "known_error": "In our tests on crystals that r²SCAN makes metals without moments, the entropy at 298 K was typically 2% from the measured one and at worst 13% too low (13 crystals), the highest optical frequency at Γ, without any longitudinal shift, typically 4% and at worst 14% (14), and the zone's boundary wasn't tested."}, "notes": ["The force constants are from frozen waves at 6 distinct wavevectors, on a superlattice that is at least 6 Å across.", "The electrons are smeared by 0.15 eV, which weakens any anomaly that comes from the Fermi surface.", "On a superlattice under 10 Å across the displacements may be off by 5% or more, since it has few of the long waves on which they rest.", "The sums over the modes are given whether or not the crystal survives to each temperature, and leave out anharmonicity, thermal expansion and the electrons' part.", "The k-points can move a metal's low modes far: in our tests a denser mesh raised one by half in one metal, and made a large imaginary one real in another.", "An instability that the Fermi surface causes between the calculated wavevectors could be missed, as could a weak one to a uniform strain.", "The Debye temperature is that of a Debye spectrum with the same mean frequency, and can lie far from the usual one, which rests on the sound waves.", "The dispersion's lines are in the reciprocal axes of the conventional cell, and run from Γ up to the wave that doubles the primitive cell. A point with * is interpolated, which is least sure for the lowest branches, and can make a real mode imaginary. On a superlattice under 10 Å across, a low mode with * can be off by half or more, as one was in our test of HfVGe.", "Wavevectors q are in the reciprocal axes of the conventional cell.", "The values leave out spin–orbit coupling."], "caution": "Some of these results are doubtful; see the notes after them.", "structure": {"cell": {"a": 11.124, "b": 3.349, "c": 8.218, "beta": 119.73}, "sites": [["Hg", "2a", 0, 0, 0], ["Cd", "4i", 0.2022, 0, 0.7983], ["Cd", "4i", 0.4023, 0, 0.6011], ["O", "2c", 0, 0, 0.5], ["O", "4i", 0.2018, 0, 0.3059], ["O", "4i", 0.3947, 0, 0.1059]], "relaxed_in": "r²SCAN", "starting_structure": "a calculated one from the Alexandria database"}, "values": {"has_imaginary_modes": false, "highest_frequency_cm-1": 456, "optical_frequencies_at_gamma_cm-1": [67, 82, 89, 99, 99, 102, 102, 117, 155, 164, 166, 181, 198, 219, 249, 251, 251, 253, 262, 267, 273, 296, 302, 409, 413, 415, 420], "frequencies_at_zone_boundary_cm-1": {"q = (1, 0, 1/2)": [44, 57, 60, 65, 78, 80, 88, 96, 100, 102, 128, 128, 147, 160, 168, 181, 195, 210, 217, 264, 279, 292, 294, 295, 302, 388, 393, 427, 432, 439], "q = (0, 0, 1/2)": [45, 45, 47, 49, 85, 88, 98, 103, 104, 105, 116, 132, 145, 157, 171, 176, 196, 248, 248, 249, 252, 261, 266, 337, 341, 385, 389, 412, 425, 437], "q = (1, 0, 0)": [56, 56, 63, 69, 74, 83, 85, 88, 92, 97, 133, 147, 147, 161, 168, 168, 205, 211, 236, 244, 255, 261, 267, 311, 311, 383, 421, 431, 433, 440], "q = (1/2, 1/2, 0)": [75, 77, 82, 94, 99, 104, 105, 110, 117, 123, 139, 155, 166, 170, 178, 197, 224, 240, 261, 282, 282, 305, 315, 315, 316, 380, 394, 402, 414, 425], "q = (1/2, 1/2, 1/2)": [77, 77, 88, 96, 104, 105, 110, 112, 117, 125, 129, 149, 157, 158, 176, 176, 196, 257, 262, 292, 297, 308, 313, 332, 336, 374, 376, 397, 401, 437]}, "dispersion_cm-1": {"(ζ, 0, 0)": {"ζ = 0": [0, 0, 0, 67, 82, 89, 99, 99, 102, 102, 117, 155, 164, 166, 181, 198, 219, 249, 251, 251, 253, 262, 267, 273, 296, 302, 409, 413, 415, 420], "ζ = 1/2*": [31, 34, 68, 73, 78, 88, 89, 94, 98, 102, 107, 145, 157, 170, 172, 179, 196, 222, 232, 237, 255, 261, 300, 308, 310, 348, 376, 421, 431, 449], "ζ = 1": [56, 56, 63, 69, 74, 83, 85, 88, 92, 97, 133, 147, 147, 161, 168, 168, 205, 211, 236, 244, 255, 261, 267, 311, 311, 383, 421, 431, 433, 440]}, "(0, ζ, 0)": {"ζ = 0": [0, 0, 0, 67, 82, 89, 99, 99, 102, 102, 117, 155, 164, 166, 181, 198, 219, 249, 251, 251, 253, 262, 267, 273, 296, 302, 409, 413, 415, 420], "ζ = 1/2*": [77, 80, 81, 101, 101, 107, 112, 114, 116, 116, 133, 147, 162, 178, 180, 189, 207, 246, 249, 277, 297, 302, 312, 327, 333, 375, 378, 406, 420, 425], "ζ = 1": [56, 56, 63, 69, 74, 83, 85, 88, 92, 97, 133, 147, 147, 161, 168, 168, 205, 211, 236, 244, 255, 261, 267, 311, 311, 383, 421, 431, 433, 440]}, "(0, 0, ζ)": {"ζ = 0": [0, 0, 0, 67, 82, 89, 99, 99, 102, 102, 117, 155, 164, 166, 181, 198, 219, 249, 251, 251, 253, 262, 267, 273, 296, 302, 409, 413, 415, 420], "ζ = 1/4*": [24, 24, 53, 61, 73, 84, 93, 99, 102, 110, 125, 141, 154, 160, 185, 190, 208, 233, 250, 252, 257, 261, 270, 296, 323, 354, 388, 394, 431, 442], "ζ = 1/2": [45, 45, 47, 49, 85, 88, 98, 103, 104, 105, 116, 132, 145, 157, 171, 176, 196, 248, 248, 249, 252, 261, 266, 337, 341, 385, 389, 412, 425, 437]}}, "density_of_states": {"bin_width_cm-1": 25, "percent_of_modes": [0, 2, 7, 13, 12, 7, 8, 4, 3, 5, 6, 7, 6, 3, 2, 6, 5, 2, 0]}, "mean_frequency_cm-1": 211, "mean_frequency_by_element_cm-1": {"Hg": 87, "Cd": 128, "O": 303}, "debye_temperature_of_the_mean_frequency_K": 406, "widest_gap_cm-1": 0, "zero_point_energy_meV_per_atom": 39.3, "vibrational_free_energy_meV_per_atom": {"50 K": 39, "100 K": 35, "200 K": 19, "298 K": -8, "600 K": -130, "1000 K": -351}, "vibrational_entropy_J_per_K_mol_atoms": {"50 K": 3.2, "100 K": 9.9, "200 K": 21.6, "298 K": 30.1, "600 K": 46.6, "1000 K": 59.1}, "isochoric_heat_capacity_J_per_K_mol_atoms": {"50 K": 6.3, "100 K": 13.3, "200 K": 20.1, "298 K": 22.5, "600 K": 24.3, "1000 K": 24.7}, "isochoric_specific_heat_at_298_K_J_per_g_K": 0.307, "mean_on_site_force_constant_N_per_m": {"Hg": 111, "Cd": 126, "O": 93}, "rms_displacement_along_one_axis_at_298_K_Å": {"Hg": 0.087, "Cd": 0.084, "O": 0.102}, "rms_displacement_along_one_axis_at_0_K_Å": {"Hg": 0.034, "Cd": 0.037, "O": 0.063}, "rms_displacement_by_axis_at_298_K_Å": {"Hg": {"a": 0.086, "b": 0.09, "c": 0.085}, "Cd": {"a": 0.083, "b": 0.085, "c": 0.083}, "O": {"a": 0.1, "b": 0.104, "c": 0.099}}}, "ground_state": {"method": "r²SCAN", "program": "dft", "energy_above_hull_meV_per_atom": 47, "magnetic_order": "none"}, "notes_on_the_results": {"notes": ["The zone's boundary is listed only where a wave doubles the cell. The softest mode there has 74% of its kinetic energy on Cd and 26% on O, and moves the atoms mostly along b. O moves furthest.", "The spectrum has no gap wider than 6 cm⁻¹.", "It's calculated as a metal, without LO–TO splitting, so if the real crystal has a gap, the top of each band of modes may be too low.", "The remaining notes are on the crystal's structure and ground state.", "The ground state's bands, in r²SCAN, touch or overlap only slightly, and that functional can close a real gap.", "Spin–orbit coupling takes the ground state's density of states at the Fermi level from 0.05 to 0.03 per eV per atom."]}, "run_times": {"this_property": ["r²SCAN single point, 91 runs: from 13 s (10 atoms, 512 k-points) to 56 s (20 atoms, 256 k-points) on 16 vCPUs (AMD EPYC), summing to 49 min.", "phonopy, phonon spectrum and thermal properties from given force constants (10 atoms): 2 s on 4 vCPUs (AMD EPYC).", "phonopy, phonon density of states from given force constants (10 atoms): 2 s on 4 vCPUs (AMD EPYC).", "phonopy, phonon dispersion from given force constants (10 atoms): 1 s on 4 vCPUs (AMD EPYC).", "Together these used 13 vCPU-hours."]}}